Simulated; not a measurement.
{"formula": "RbBiGeS4", "space_group": "P2_1/c", "property": "an insulator's gap by GW with its levels iterated, and r²SCAN's screening held", "method": {"name": "evGW₀, starting from the crystal as relaxed in r²SCAN+rVV10", "program": "VASP 6.6.1; our DFT code", "as_run": ["evGW₀, by VASP on top of our DFT code's G₀W₀, on the structure that r²SCAN+rVV10 relaxed in our DFT code, without spin–orbit coupling or phonons. The levels in G are iterated, while the orbitals and the screening stay r²SCAN's."], "by_quantity": ["band gap, least direct gap: evGW₀"], "in_general": "The quasiparticle levels are put back into the Green's function until they reproduce themselves, while the orbitals and the screening stay r²SCAN's. That suits s and p semiconductors, and fails where r²SCAN's bands are poor. Spin–orbit coupling and phonons are left out. On nine simple solids it missed measured gaps, with phonons' effect removed, by 0.1 eV on average and 0.4 at worst. Our DFT code calculates the first step and VASP the further cycles. Our own scripts extrapolate the first step in plane waves and k-points, add the cycles' change, and interpolate onto denser bands."}, "notes": ["evGW₀, by VASP on top of our DFT code's G₀W₀, on the structure that r²SCAN+rVV10 relaxed in our DFT code, without spin–orbit coupling or phonons. The levels in G are iterated, while the orbitals and the screening stay r²SCAN's.", "Convergence: the first step is our DFT code's, extrapolated in its k-mesh and basis, with a remainder that is fitted to higher cutoffs in small cells. What the cycles add to it is VASP's, on 2 k-points with the screening cut off at 100 eV. The numerical error is about ±0.15 eV, its largest part from interpolating between the mesh's k-points."], "values": {"band_gap_by_evGW₀_in_eV": 3.12, "least_direct_gap_by_evGW₀_in_eV": 3.23}, "structure": {"cell": {"a": 6.57, "b": 6.784, "c": 17.804, "beta": 108.32}, "sites": [["Rb", "4e", 0.225, 0.2505, 0.466], ["Bi", "4e", 0.2626, 0.2052, 0.2205], ["Ge", "4e", 0.2936, 0.7306, 0.8413], ["S", "4e", 0.0859, 0.7527, 0.4167], ["S", "4e", 0.0858, 0.6734, 0.7174], ["S", "4e", 0.4735, 0.5124, 0.1355], ["S", "4e", 0.5025, 0.0037, 0.1445]], "relaxed_in": "r²SCAN+rVV10", "starting_structure": "a measured one from the Crystallography Open Database"}, "notes_on_the_results": {"notes": ["Band gap by evGW₀: 3.12 eV, indirect, from a point near k = (0.21, 0.17, −0.46) to the zone-boundary point k = (0.5, 0, 0). The least direct gap is 3.23 eV, at the zone-boundary point k = (0.5, 0, 0). Here k is in the reciprocal axes of the conventional cell.", "Between the two edge states r²SCAN gives a gap of 2.13 eV, one step of GW from it gives 2.96 and evGW₀ gives 3.12.", "One step keeps only the share Z of the correction, 0.75 at the top and 0.79 at the bottom, and iterating the levels restores part of the rest.", "Spin–orbit coupling narrows r²SCAN's gap by 0.38 eV, which isn't included."], "on_the_method": {"caveats": ["The numerical error is about ±0.15 eV, its largest part from interpolating between the mesh's k-points."], "uncertainty_of_the_calculation": {"band gap": "0.15 eV"}}}, "run_times": {"this_calculation": ["Our DFT code, G₀W₀@r²SCAN quasiparticle energies with their ground state, 2 runs (28 atoms): 32 s (4 k-points, 1,835 bands, 100 eV screening cutoff) and 69 s (2 k-points, 1,981 bands, 105 eV screening cutoff) on 16 vCPUs.", "Our DFT code, G₀W₀@r²SCAN quasiparticle energies with their ground state, 3 runs (28 atoms): from 36 s (9 k-points, 1,835 bands, 100 eV screening cutoff) to 8.6 min (2 k-points, 7,312 bands, 260 eV screening cutoff) on 60 vCPUs (AMD EPYC), summing to 10 min.", "Our DFT code, G₀W₀@r²SCAN quasiparticle energies with their ground state (28 atoms, 2 k-points, 1,835 bands, 100 eV screening cutoff): 55 s on 4 vCPUs (AMD EPYC).", "Our DFT code, r²SCAN+rVV10 single point with band energies (28 atoms, 12 k-points, bands at 4 k-points): 6 s on 16 vCPUs (AMD EPYC).", "Our DFT code, r²SCAN single point (28 atoms, 12 k-points): 12 s on 4 vCPUs (AMD EPYC).", "Our DFT code, r²SCAN single point (28 atoms, 60 k-points): 11 s on 16 vCPUs (AMD EPYC).", "Our DFT code, r²SCAN single point with band energies, 3 runs (28 atoms, 12 k-points): from 12 s (bands at 15 k-points) to 27 s (bands at 58 k-points) on 16 vCPUs (Intel Xeon), summing to 54 s.", "Our DFT code, r²SCAN single point with band energies (28 atoms, 12 k-points, bands at 2 k-points): 13 s on 4 vCPUs (AMD EPYC).", "Our DFT code, r²SCAN+SOC single point with band energies (28 atoms, 12 k-points, with a search for the band edges over many further k-points): 37 s on 16 vCPUs (AMD EPYC)."]}}